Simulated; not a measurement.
{"formula": "C13H16ClCuN3O3", "space_group": "P-1", "property": "orbital make-up of the electronic states", "method": {"name": "r²SCAN+rVV10, with Löwdin's projections of the states", "program": "our DFT code", "known_error": "In our tests on 61 crystals, our DFT code and VASP agreed within 0.05 eV on a centre and 1 point on a share nine times in ten, but another choice of orbitals often changes a share by 10 to 60% of itself, and typically moves a centre by 0.1 eV, or by 0.3 for an early metal's d and 0.7 for a metal's p."}, "notes": ["Our DFT code projects the states on free atoms' orbitals, made orthogonal by Löwdin's method, and our own script averages over energy, so counts and shares are approximate.", "A shell's centre is the mean energy of the middle 80% of its filled states, over all its element's atoms, and its marks are the means around their 10% and 90% points. Its count includes its share of the bonds, so a formally empty shell has one too.", "Energies are from the valence-band top, and states are counted down to −12 eV. A shell may have gaps between its marks, so its centre is a mean and needn't be a level. Weight in a distant band can pull a mark far out, and the centre too.", "The shares of the highest filled and the lowest empty state are means over any states that are degenerate with them. Those within 0.3 eV can differ, since a flatter band nearby can outweigh that state.", "The rest of the states lies in shells that aren't named, such as most elements' outer s, or in no orbital, as between the atoms. Most metals' empty p shells aren't projected on, so their neighbours' counts and shares take in part of that weight.", "The remaining notes are on the crystal's structure and ground state.", "r²SCAN binds monovalent Cu in oxides too weakly against divalent Cu and the metal, by about 0.1 eV for each Cu atom in our test against measurement. So it makes Cu₂O unstable against CuO and Cu, though the real one is stable. r²SCAN binds monovalent Cu in halides too weakly against divalent Cu and the metal, by 0.3 to 0.5 eV for each Cu atom in our tests against measurement. So it makes the real CuCl, CuBr and CuI unstable, and halides with less Cu too stable.", "Without a U, the gap in r²SCAN+rVV10 of a compound with moments on an open d shell can be several times too narrow.", "r²SCAN+rVV10 can choose the wrong magnetic order, or give one to a crystal that really has none."], "caution": "Some of these results are doubtful; see the notes after them.", "structure": {"cell": {"a": 7.109, "b": 8.771, "c": 11.415, "alpha": 101.65, "beta": 99.15, "gamma": 94.7}, "sites": [["N", "2i", 0.1856, 0.1558, 0.4913], ["N", "2i", 0.1955, 0.8543, 0.3349], ["N", "2i", 0.3073, 0.9319, 0.5473], ["H", "2i", 0.0839, 0.3568, 0.4538], ["H", "2i", 0.103, 0.7721, 0.1505], ["H", "2i", 0.144, 0.6036, 0.9301], ["H", "2i", 0.1613, 0.1794, 0.9594], ["H", "2i", 0.164, 0.5092, 0.6684], ["H", "2i", 0.1949, 0.5047, 0.1464], ["H", "2i", 0.2005, 0.9017, 0.0245], ["H", "2i", 0.2871, 0.2494, 0.0837], ["H", "2i", 0.3146, 0.3725, 0.8287], ["H", "2i", 0.3368, 0.633, 0.8522], ["H", "2i", 0.3393, 0.4406, 0.3424], ["H", "2i", 0.381, 0.6656, 1.0115], ["H", "2i", 0.3797, 0.9157, 0.9374], ["H", "2i", 0.3806, 0.8945, 0.6196], ["H", "2i", 0.3834, 0.0992, 0.7646], ["H", "2i", 0.3877, 0.6507, 0.534], ["Cu", "2i", 0.122, 0.0608, 0.3181], ["C", "2i", 0.1037, 0.8751, 0.8379], ["C", "2i", 0.1513, 0.3062, 0.5265], ["C", "2i", 0.1686, 0.74, 0.2327], ["C", "2i", 0.1966, 0.3894, 0.645], ["C", "2i", 0.2187, 0.5916, 0.2311], ["C", "2i", 0.2452, 0.8468, 0.9402], ["C", "2i", 0.268, 0.0839, 0.5762], ["C", "2i", 0.2774, 0.6766, 0.9331], ["C", "2i", 0.274, 0.8213, 0.4404], ["C", "2i", 0.2806, 0.3141, 0.7334], ["C", "2i", 0.2991, 0.557, 0.3411], ["C", "2i", 0.3171, 0.1616, 0.6992], ["C", "2i", 0.3262, 0.6713, 0.4462], ["O", "2i", 0.0347, 0.0066, 0.8489], ["O", "2i", 0.0492, 0.7784, 0.7372], ["O", "2i", 0.2218, 0.2788, 0.0114], ["Cl", "2i", 0.412, 0.1636, 0.2475]], "relaxed_in": "r²SCAN+rVV10", "starting_structure": "a measured one from the Crystallography Open Database"}, "values": {"filled_shells": {"N 2p": {"electrons_per_atom": 3.6, "centre_eV": -5.57, "lower_mark_eV": -10.3, "upper_mark_eV": -1.3}, "H 1s": {"electrons_per_atom": 0.6, "centre_eV": -5.84, "lower_mark_eV": -10.2, "upper_mark_eV": -3.0}, "Cu 3d": {"electrons_per_atom": 9.3, "centre_eV": -2.22, "lower_mark_eV": -4.4, "upper_mark_eV": -0.6}, "C 2p": {"electrons_per_atom": 2.7, "centre_eV": -5.17, "lower_mark_eV": -9.5, "upper_mark_eV": -1.8}, "O 2p": {"electrons_per_atom": 4.8, "centre_eV": -3.8, "lower_mark_eV": -7.5, "upper_mark_eV": -1.2}, "Cl 3p": {"electrons_per_atom": 5.7, "centre_eV": -1.45, "lower_mark_eV": -2.9, "upper_mark_eV": -0.6}}, "shares_within_0.3_eV_of_the_valence_band_top_percent": {"C 2p": 31, "N 2p": 24, "Cu 3d": 20, "O 2p": 12, "Cl 3p": 9, "H 1s": 1, "the rest": 3}, "shares_within_0.3_eV_of_the_conduction_band_bottom_percent": {"Cu 3d": 58, "O 2p": 17, "N 2p": 13, "C 2p": 3, "H 1s": 1, "the rest": 7}, "shares_of_the_highest_filled_state_percent": {"C 2p": 38, "N 2p": 25, "Cu 3d": 19, "Cl 3p": 14, "O 2p": 2, "the rest": 2}, "shares_of_the_lowest_empty_state_percent": {"Cu 3d": 58, "O 2p": 17, "N 2p": 13, "C 2p": 3, "H 1s": 1, "the rest": 8}}, "ground_state": {"method": "r²SCAN+rVV10", "program": "our DFT code", "energy_above_hull_meV_per_atom": 172, "magnetic_order": "antiferromagnetic", "kind_of_order_is_decided_in_this_method": false}, "notes_on_the_results": {"notes": ["What a shell has below the lowest energy that is counted, as in the 2s bands of N, O and F, is left out, so its count can be short. That limit may run through a band here, so the marks and centres of N 2p and H 1s may depend on it.", "The remaining notes are on the crystal's structure and ground state.", "Its volume ends 8% smaller than in the measured structure from which it began. The calculation leaves out thermal and zero-point expansion.", "The magnetic order is undecided, since the lowest states are too close to rank with confidence.", "The gap depends on the order: in r²SCAN+rVV10 and on the same k-points, another state, with a net moment of 1.0 μB per formula unit, has a gap that is 0.08 eV narrower."]}, "run_times": {"this_property": ["Our DFT code, r²SCAN+rVV10 single point with density of states (74 atoms, 36 k-points, 280-point k-mesh for the density of states, spin-polarised): 9.7 min on 16 vCPUs (AMD EPYC)."]}}